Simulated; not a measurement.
{"material": "amorphous Ge₃₅Sb₁₅S₅₀", "nominal_atomic_percent": {"Ge": 35.0, "S": 50.0, "Sb": 15.0}, "how_its_cells_were_made": "A learned potential (a NEP) cooled 6 melts of about 100 atoms (starting temperature 1200 K) at 0.7 K/ps, under 0.3 GPa, and another, PET-MAD, annealed them. VASP, in r²SCAN+rVV10 without spin, then relaxed each glass's atoms and volume at 0 K. The melts were cooled under a load, which was chosen to bring six trial glasses near their measured densities. So fast a quench leaves more disorder than a real glass has, and the composition may really crystallise or unmix.", "cell": "Number 1 of 6. One cell's values scatter about the glass's.", "atoms_in_the_cell": {"Ge": 34, "S": 48, "Sb": 14}, "structure": {"method": "A learned potential's quench, last relaxed in r²SCAN+rVV10 by our DFT code.", "cubic_cell_side_angstrom": 13.582, "positions_angstrom": {"Ge": [[13.08, 9.89, 11.28], [6.52, 7.0, 0.22], [5.7, 13.03, 8.47], [0.4, 11.16, 13.16], [6.92, 1.56, 9.06], [1.73, 5.16, 13.23], [7.56, 9.84, 8.06], [1.18, 4.74, 2.06], [5.56, 10.52, 13.31], [8.26, 2.6, 7.31], [12.29, 12.89, 0.2], [7.72, 7.85, 10.82], [4.95, 4.43, 7.63], [0.9, 6.4, 5.08], [4.01, 1.68, 11.1], [0.01, 9.6, 5.46], [0.3, 10.35, 3.09], [1.26, 8.97, 7.52], [7.78, 3.83, 4.0], [6.9, 3.82, 0.72], [10.47, 5.52, 10.17], [8.58, 6.52, 7.77], [12.94, 13.02, 4.76], [5.43, 1.92, 4.79], [3.5, 13.24, 5.21], [5.0, 5.53, 12.28], [2.31, 3.49, 11.51], [5.72, 8.38, 7.18], [4.33, 10.23, 6.38], [11.75, 13.01, 10.16], [0.18, 2.77, 4.46], [2.58, 12.14, 12.83], [5.66, 9.42, 3.41], [0.67, 1.71, 12.04]], "S": [[1.88, 4.43, 9.56], [11.29, 9.03, 12.33], [7.88, 3.79, 12.31], [10.66, 5.54, 7.81], [3.67, 10.18, 4.24], [0.34, 1.07, 5.94], [7.34, 11.64, 0.73], [7.95, 5.78, 9.93], [12.55, 5.13, 2.27], [8.76, 9.16, 2.72], [2.55, 10.86, 7.54], [0.78, 12.56, 3.12], [5.58, 8.38, 10.71], [5.45, 3.92, 3.95], [12.41, 11.01, 9.45], [5.19, 8.62, 1.3], [5.44, 3.17, 9.61], [8.78, 10.4, 6.25], [7.28, 4.61, 6.93], [4.87, 0.32, 3.4], [9.11, 9.02, 9.51], [10.46, 3.17, 10.34], [0.47, 4.41, 6.0], [12.99, 1.5, 0.29], [5.64, 0.85, 12.43], [11.69, 10.24, 2.67], [13.25, 5.63, 12.48], [7.79, 2.22, 2.02], [0.02, 0.72, 10.14], [8.3, 8.1, 12.93], [12.27, 11.34, 6.07], [10.99, 0.34, 4.17], [4.73, 3.99, 0.52], [2.14, 6.43, 3.22], [4.05, 1.7, 6.48], [7.71, 1.59, 5.31], [12.57, 7.59, 5.04], [2.54, 0.78, 13.03], [1.85, 2.8, 2.96], [2.4, 7.25, 6.54], [3.82, 11.56, 0.96], [3.51, 11.52, 10.9], [7.7, 5.7, 1.69], [7.11, 11.57, 9.43], [10.72, 12.86, 12.12], [5.58, 12.19, 6.32], [3.07, 6.86, 12.84], [10.38, 0.12, 8.56]], "Sb": [[11.91, 8.31, 1.03], [10.25, 2.27, 0.98], [6.32, 7.3, 4.86], [7.52, 11.31, 3.1], [10.91, 2.58, 8.03], [7.89, 1.38, 11.6], [3.16, 13.37, 9.32], [11.34, 3.33, 3.49], [1.19, 9.05, 1.0], [4.47, 6.93, 9.0], [1.52, 8.41, 10.21], [10.26, 13.1, 1.93], [9.04, 8.27, 5.01], [13.55, 5.98, 10.06]]}}, "density": {"method": "The volume that VASP's r²SCAN+rVV10 gave after the learned potential's quench.", "known_error": "It was about 4% under the measured density in 32 chalcogenide glasses and films.", "g_per_cm3": 3.79}, "thermal_conductivity": {"method": "Calculated by the harmonic theory of Allen and Feldman, in r²SCAN+rVV10 without spin, by our plane-wave PAW DFT code. That relaxed the cell's atoms again at its volume, to 0.003 eV/Å, and found its force constants by perturbation theory, at 300 eV and Γ. They were interpolated to 4×4×4 wavevectors, with the long-ranged forces of the Born charges. A mode's diffusivity sums its couplings to the others by the heat flux, and we gave that sum's delta function a Gaussian's standard deviation of 0.55 meV, which is four spacings of the lower half of the modes. The modes have Bose–Einstein statistics, and the structure is frozen at every temperature. Anharmonicity, the long free paths of sound waves, any electrons' heat and a film's interfaces are left out.", "known_error": "It usually reads low, and it failed its check on changes. For about 35 chalcogenide glasses and films at room temperature, it gave a median of about 0.75 of the measured value, and 0.6 to 1.15 for eight in ten. Most bulk selenides read about 0.7, as did Ge₂Sb₂Te₅, the best-measured film, while one laboratory's films and two Te-rich glasses mostly read high. It followed the changes among bulk Ge–Ga–Se glasses, but among like tellurides it did worse than assuming none. Other temperatures are unchecked, and many such glasses soften or crystallise below 600 K.", "at_300_k_w_per_m_k": 0.186, "along_x_y_and_z_at_300_k_w_per_m_k": [0.154, 0.22, 0.183], "by_temperature_w_per_m_k": {"100 K": 0.154, "150 K": 0.17, "200 K": 0.178, "250 K": 0.183, "300 K": 0.186, "400 K": 0.189, "500 K": 0.19, "600 K": 0.191}}, "dielectric_response": {"method": "Perturbation theory in r²SCAN+rVV10 by our DFT code, on one shifted k-point, with the ions' part from the harmonic modes at Γ. One soft mode can dominate that part in a cell.", "known_error": "These weren't checked against measurements, and defect levels in a quenched cell's gap can inflate them. In 99 chalcogenide cells the electronic constant was a median 6% above that of a method in VASP, and the static one 9%. In this cell, the program warned that the k-points may be too few for this response.", "electronic_dielectric_constant": 8.24, "static_dielectric_constant": 14.3, "mean_born_charges_e": {"Ge": 2.05, "S": -1.87, "Sb": 1.44}}, "run_times": ["r²SCAN+rVV10 relaxation, perturbation theory with a field and Allen–Feldman sums in our DFT code (96 atoms): 534 s on 16 vCPUs (AMD EPYC)."]}